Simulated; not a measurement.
{"formula": "WCo6Al5", "space_group": "Cmmm", "property": "electric field gradients and quadrupole couplings", "method": {"name": "r²SCAN", "program": "dft", "known_error": "In our tests on 74 crystals, none a known magnet or with a U, 83 quadrupole couplings lay typically 10% from the measured ones, but small ones can be far off, and in four salts with nearly degenerate d orbitals Fe's Mössbauer splittings were mostly 1.6 to 3 times too large."}, "notes": ["The gradients are for atoms at rest. Vzz is the tensor's principal value of largest size. A coupling is the size of eQVzz/h, for the isotope's tabulated quadrupole moment Q (Stone, IAEA, INDC(NDS)-0833, 2021). A site's number counts its element's sites in the structure's order.", "Spin–orbit coupling is left out, which can move the gradients at and beside W. In our tests it moved some heavy elements' by next to nothing, and Bi's in Bi₂Se₃ by over half.", "We haven't compared a gradient at W with measurement, so the known error doesn't cover it.", "The gradients are those of the magnetic state, whose order, uneven filling of the orbitals or slight distortion can give a site a gradient or an asymmetry that the structure's symmetry forbids. Where it makes a site's atoms differ, the largest is given. An NQR line leaves out the hyperfine field of that order, which would split it.", "The remaining notes are on the crystal's structure and ground state.", "r²SCAN puts the magnetic metals Cr, Fe and Co too low in energy beside many of their compounds, so one that has been made can seem unstable, most of all where that element is among its competing phases.", "r²SCAN can give a metal moments that are too large, or that the real one lacks, and can choose the wrong order."], "caution": "Some of these results are doubtful; see the notes after them.", "values": {"sites": {"W": {"Vzz_1e21_V_per_m2": -6.85, "asymmetry": 0.28}, "Co1": {"Vzz_1e21_V_per_m2": 1.66, "asymmetry": 0.83, "isotope": "59Co", "quadrupole_coupling_size_MHz": 16.9, "highest_NQR_line_MHz": 3.35}, "Co2": {"Vzz_1e21_V_per_m2": 1.43, "asymmetry": 0.64, "isotope": "59Co", "quadrupole_coupling_size_MHz": 14.6, "highest_NQR_line_MHz": 2.99}, "Al1": {"Vzz_1e21_V_per_m2": -1.78, "asymmetry": 0.3, "Vzz_axis": "along c", "isotope": "27Al", "quadrupole_coupling_size_MHz": 6.32, "highest_NQR_line_MHz": 1.86}, "Al2": {"Vzz_1e21_V_per_m2": 0.59, "asymmetry": 0.02, "Vzz_axis": "along c", "isotope": "27Al", "quadrupole_coupling_size_MHz": 2.08, "highest_NQR_line_MHz": 0.624}, "Al3": {"Vzz_1e21_V_per_m2": -0.14, "asymmetry": 0.06, "Vzz_axis": "along a", "isotope": "27Al", "quadrupole_coupling_size_MHz": 0.487, "highest_NQR_line_MHz": 0.146}}}, "structure": {"cell": {"a": 4.093, "b": 12.268, "c": 5.687}, "sites": [["W", "2a", 0, 0, 0], ["Co", "4l", 0, 0.5, 0.244], ["Co", "8n", 0, 0.1658, 0.2489], ["Al", "2d", 0, 0, 0.5], ["Al", "4i", 0, 0.3306, 0], ["Al", "4j", 0, 0.3334, 0.5]], "relaxed_in": "r²SCAN", "starting_structure": "a calculated one from the Alexandria database"}, "ground_state": {"method": "r²SCAN", "program": "dft", "energy_above_hull_meV_per_atom": 25, "magnetic_order": "antiferromagnetic", "kind_of_order_is_decided_in_this_method": false}, "notes_on_the_results": {"notes": ["By Löwdin's projections, Al1's p orbital along the axis of Vzz holds 0.99 electrons, and the two across it 0.81 each on average; Al2's p orbital along the axis of Vzz holds 0.79 electrons, and the two across it 0.86 each on average; Al3's p orbital along the axis of Vzz holds 0.81 electrons, and the two across it 0.81 each on average. These counts move charge from anions to cations, so they compare only between sites with like neighbours, and to about 0.03 electron. In our tests an imbalance of under 0.2 electron followed the gradient poorly.", "At W, Co1 and Co2, a coarser mesh of k-points may change the gradient by up to a quarter, or by 0.04 × 10²¹ V/m² where it is small.", "Where the asymmetry is near 1, Vzz's sign and axis say little.", "The remaining notes are on the crystal's structure and ground state.", "The magnetic order is undecided, since the lowest states are too close to rank with confidence."]}, "run_times": {"this_property": ["r²SCAN single point with electric field gradients, 2 runs (24 atoms, spin-polarised): 54 s (288 k-points) and 92 s (648 k-points) on 16 vCPUs (AMD EPYC).", "r²SCAN single point (24 atoms, 288 k-points, spin-polarised): 61 s on 16 vCPUs (AMD EPYC).", "Together these used 55 vCPU-minutes."]}}